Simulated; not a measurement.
{"formula": "TiNb2Pd8", "space_group": "C2/m", "property": "optical response and colour of a metal", "method": {"name": "r²SCAN", "program": "dft", "known_error": "In our tests on 21 metals, its reflectance near 633 nm missed the measured one by 4 percentage points in the median, but by 19 to 28 in copper, TiN and AuAl₂, and in an earlier test by 38 in VN."}, "notes": ["The spectrum is that of independent particles, without local fields or spin–orbit coupling. The free electrons' damping isn't calculated, but taken as 0.1 eV. The transitions between bands are smeared by 0.1 eV, and their lifetimes, which would smooth peaks and dips, are left out.", "A reflectance is a flat surface's at normal incidence, and the colour is that of its mirror reflection in daylight. They and ε are means over polarisations. The film is free-standing and has that mean ε, and the sunlight is AM1.5G. The sphere is far smaller than the wavelength, and a value for a range is a mean over photon energy. The dip is the lowest clear local minimum from 390 to 750 nm, and its place is only rough.", "The lowest plasmon is taken as the first energy at which ε₁ rises through zero with an ε₂ under 2, or under 5 if that zero is sharp. The strongest peak of energy loss can lie far higher. Over 8 eV ε₁ often grazes zero, so the plasmon can be many eV wide, and another zero could have counted. Its energy hasn't been tested against measurement."], "values": {"unscreened_plasma_energy_of_free_electrons_eV": 2.75, "least_unscreened_plasma_energy_over_polarisations_eV": 2.33, "polarisation_of_plasmon_and_onset": "in the direction in which the crystal conducts best", "lowest_plasmon_eV": 9.68, "interband_onset_eV": null, "reflectance_percent": {"450 nm": 57, "550 nm": 57, "633 nm": 58, "650 nm": 57}, "permittivity_at_633_nm": {"ε1": 6.8, "ε2": 31}, "dip_in_reflectance": {"wavelength_nm": 480, "reflectance_percent": 56}, "interband_ε2": {"0.5 eV": 80, "0.75 eV": 48, "1 eV": 40, "1.25 eV": 36, "1.5 eV": 31, "2 eV": 31, "3 eV": 25, "5 eV": 8.0}, "colour_CIELAB": {"L*": 80, "a*": 1, "b*": 0, "C*": 1}, "sunlight_absorbed_by_an_opaque_piece_percent": 41, "daylight_through_a_10_nm_film_percent": 15, "width_of_hyperbolic_range_eV": 0.0, "absorption_of_a_small_sphere_in_water_um2_per_um3": {"400 to 700 nm": 9.2, "700 to 1350 nm": 3.8}, "mean_interband_ε2_from_800_to_2500_nm": 44}, "structure": {"cell": {"a": 14.065, "b": 3.962, "c": 6.41, "beta": 108.42}, "sites": [["Ti", "2a", 0, 0, 0], ["Nb", "4i", 0.2809, 0, 0.3436], ["Pd", "4i", 0.0992, 0, 0.4467], ["Pd", "4i", 0.179, 0, 0.9109], ["Pd", "4i", 0.3583, 0, 0.8109], ["Pd", "4i", 0.4587, 0, 0.266]], "relaxed_in": "r²SCAN", "starting_structure": "a calculated one from the Alexandria database"}, "ground_state": {"method": "r²SCAN", "program": "dft", "energy_above_hull_meV_per_atom": 83, "magnetic_order": "none"}, "notes_on_the_results": {"notes": ["The free electrons' plasma energy is 2.75 eV (3.0 nearly perpendicular to the bc plane, 2.8 along b and 2.3 at 6° from c). The plasmon is given for light polarised in the direction in which the crystal conducts best. That polarisation's ε₁ first rises through zero at 0.35 eV, but with an ε₂ of 105 that is too damped to count as a plasmon. The lowest zero that is sharp, or has little loss, is the plasmon at 9.68 eV.", "For light polarised in the direction in which the crystal conducts best, the ε₂ of the transitions between bands is already over 1 at 0.3 eV, the lowest energy that is looked at, so no onset is given. A clear window, in which it stays under 1 just above the plasmon, is looked for only where the plasmon lies under 5 eV.", "At 633 nm, depending on the polarisation, the reflectance runs from 55 to 59%, a contrast of 4 points.", "The absorption of a small sphere of it in water has no strong, clear peak between 0.5 and 5 eV, but rises to 60 μm² per μm³ by 5 eV. The sphere's plasmon needs ε₁ near −3.5 and a small ε₂.", "From 2.50 eV to 3.07 eV, ε₁ is negative for one polarisation and positive for another, and that is the widest of several such stretches. But to count as hyperbolic it has to be larger in size than ε₂ in both, and no such range is 0.05 eV wide. Within that stretch it comes nearest at 2.82 eV, where ε is −5.2 + 26i along b and 5.8 + 29i at 31° from a."]}, "run_times": {"this_property": ["r²SCAN single point with independent-particle optics (11 atoms, 432 k-points, 199 bands, k·p interpolation between the k-points): 3.3 min on 16 vCPUs (Intel Xeon)."]}}